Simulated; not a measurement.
{"formula": "AuSn4", "space_group": "Ccce", "property": "dilute substitutional solute", "of": {"solute": "Mn"}, "method": {"name": "r²SCAN supercell, relaxed in a fixed cell and corrected for its strain", "program": "dft", "known_error": "In pure non-magnetic metals, plain r²SCAN missed 22 measured heats of solution by 0.13 eV on average and up to 0.5, 32 changes of volume by 0.6 Å³ and up to 3.8, with transition metals' the worst, and 18 bindings with a vacancy by 0.07 eV and up to 0.2, and all three heats at saturation were 0.3 to 0.7 eV too high; no compound was checked."}, "notes": ["One atom of Mn took the place of one of Sn or Au in a supercell of 60 atoms that repeats every 11.9 Å, and the atoms were relaxed in the fixed cell. Each of two unlike sites was calculated.", "The values leave out spin–orbit coupling.", "The remaining notes are on the crystal's structure and ground state.", "r²SCAN puts grey tin, the reference for Sn, about 0.1 eV per atom too far below white tin, the metal (against the real difference in Mehl et al., arXiv:2010.07168). So a metal's formation energy can be about 0.1 eV too high for each Sn atom, as our fit to measured intermetallics also finds, with a wide scatter. That changes its energy above the hull only where elemental Sn is a competing phase."], "values": {"replaces": "Sn", "heat_of_solution_from_its_element_eV": 0.04, "chemical_potential_of_the_replaced_atom_for_that_heat_from_its_element_eV": 0.0, "heat_of_solution_at_saturation_eV": 0.53, "change_of_volume_Å3_per_solute_atom": -9.8, "solute_moment_μB": 4.3}, "structure": {"origin_choice": 2, "cell": {"a": 6.577, "b": 11.854, "c": 6.538}, "sites": [["Au", "4a", 0, 0.25, 0.25], ["Sn", "16i", 0.1647, 0.1194, 0.5852]], "relaxed_in": "r²SCAN", "starting_structure": "a calculated one from the Materials Project"}, "ground_state": {"method": "r²SCAN", "program": "dft", "energy_above_hull_meV_per_atom": 85, "magnetic_order": "none"}, "notes_on_the_results": {"notes": ["Its heat of solution on Sn is 0.04 eV, counted from antiferromagnetic δ-Mn (space group Im-3m, lower in r²SCAN than its usual form). By these energies the host lies above a mixture of other phases, and so can't grow in equilibrium. The conditions that those would set stand in for its growth, with a chemical potential, counted from the element at 0 K, of 0.00 eV for Sn. The heat would be 0.13 eV on Au. At saturation the heat on Sn is 0.53 eV, with chemical potentials, counted from the elements at 0 K, of −0.48 eV for Mn and 0.00 eV for Sn, in equilibrium with elemental Sn, solid Au₂Sn₃ from our own calculations and solid MnAuSn from the Materials Project. That heat depends on how stable solid Au₂Sn₃ really is, for which only a predicted structure was used. The higher the heat at saturation, the less dissolves. The host lies 85 meV per atom above its competing phases of other formulas, and is taken as level with them for the chemical potentials, which is a convention: setting them by the host and some of those phases could move a heat by many times that much.", "With the Mn on Sn, relaxing moves the nearest atoms: 2 Au by 0.05 Å outwards; 6 Sn by 0.06 to 0.25 Å inwards. The Mn ends 0.26 Å off the site, and as nearest neighbours has 2 Au at 2.81 Å and 7 Sn at 2.97 to 3.43 Å. By the cell's stress and the host's bulk modulus, each atom of Mn would shrink the crystal by 9.8 Å³, or 38% of a mean atom's volume. The Mn has a moment of 4.33 μB. A real solute's may fluctuate or be screened, which this calculation can't show, and its size and heat depend on it. The cell has a net moment of 4.37 μB, along the solute's.", "On Au the Mn would change the volume by −6.4 Å³, has a moment of 3.56 μB, and has 8 Sn at 2.82 Å.", "No site between the atoms was calculated. Each cell was relaxed again after the Mn had been pushed 0.3 Å off its place, so that no symmetry could hold it. That gained no more than 0.02 eV. A lower form may still have been missed. Zero-point motion and the entropy of vibrations are left out."]}, "run_times": {"this_property": ["Choice of a supercell: 2 s on 16 vCPUs (AMD EPYC).", "r²SCAN single point, 7 runs: from 15 s (10 atoms, 750 k-points) to 16 min (60 atoms, 5×5×5 k-mesh, spin-polarised) on 16 vCPUs (AMD EPYC), summing to 28 min.", "r²SCAN relaxation in a fixed cell, 8 runs (60 atoms, 16 k-points): from 64 s (4 steps) to 7.7 min (spin-polarised, 9 steps) on 16 vCPUs (AMD EPYC), summing to 33 min.", "Together these used 16 vCPU-hours.", "Its runs, timed or not, include those on the perfect crystal, but not any shared ones behind its elements' energies and its competing phases."]}}